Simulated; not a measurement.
{"formula": "Mg30ZnFeO32", "space_group": "P4/mmm", "property": "electric field gradients and quadrupole couplings", "method": {"name": "r²SCAN+U (U = 2.5 eV on Fe)", "program": "dft", "known_error": "In our tests on 74 crystals, none a known magnet or with a U, 83 quadrupole couplings lay typically 10% from the measured ones, but small ones can be far off, and in four salts with nearly degenerate d orbitals Fe's Mössbauer splittings were mostly 1.6 to 3 times too large."}, "notes": ["The gradients are for atoms at rest. Vzz is the tensor's principal value of largest size. A coupling is the size of eQVzz/h, for the isotope's tabulated quadrupole moment Q (Stone, IAEA, INDC(NDS)-0833, 2021). A site's number counts its element's sites in the structure's order.", "The remaining notes are on the crystal's structure and ground state.", "In our tests on oxides, the gap in r²SCAN with a U missed measured ones by 0.5 eV on average, and was about as often too wide as too narrow.", "r²SCAN+U can choose the wrong magnetic order, or give one to a crystal that really has none."], "caution": "Some of these results are doubtful; see the notes after them.", "structure": {"cell": {"a": 8.419, "c": 8.431}, "sites": [["Mg", "1a", 0, 0, 0], ["Mg", "1c", 0.5, 0.5, 0], ["Mg", "2e", 0, 0.5, 0.5], ["Mg", "2f", 0, 0.5, 0], ["Mg", "4j", 0.25, 0.25, 0], ["Mg", "4k", 0.2493, 0.2493, 0.5], ["Mg", "8s", 0.25, 0, 0.25], ["Mg", "8t", 0.25, 0.5, 0.2495], ["Zn", "1b", 0, 0, 0.5], ["Fe", "1d", 0.5, 0.5, 0.5], ["O", "2g", 0, 0, 0.2471], ["O", "2h", 0.5, 0.5, 0.2434], ["O", "4i", 0, 0.5, 0.2497], ["O", "4l", 0.25, 0, 0], ["O", "4m", 0.2525, 0, 0.5], ["O", "4n", 0.2491, 0.5, 0], ["O", "4o", 0.2466, 0.5, 0.5], ["O", "8r", 0.25, 0.25, 0.2505]], "relaxed_in": "r²SCAN+U (U = 2.5 eV on Fe)", "starting_structure": "a calculated one from the Materials Project"}, "values": {"sites": {"Mg1": {"Vzz_1e21_V_per_m2": -0.096, "asymmetry": 0.02, "isotope": "25Mg", "quadrupole_coupling_size_MHz": 0.464, "highest_NQR_line_MHz": 0.139}, "Mg2": {"Vzz_1e21_V_per_m2": -0.68, "asymmetry": 0.01, "isotope": "25Mg", "quadrupole_coupling_size_MHz": 3.3, "highest_NQR_line_MHz": 0.989}, "Mg3": {"Vzz_1e21_V_per_m2": 0.196, "asymmetry": 0.92, "isotope": "25Mg", "quadrupole_coupling_size_MHz": 0.945, "highest_NQR_line_MHz": 0.253}, "Mg4": {"Vzz_1e21_V_per_m2": -0.102, "asymmetry": 0.13, "isotope": "25Mg", "quadrupole_coupling_size_MHz": 0.492, "highest_NQR_line_MHz": 0.147}, "Mg5": {"Vzz_1e21_V_per_m2": 0.133, "asymmetry": 0.28, "isotope": "25Mg", "quadrupole_coupling_size_MHz": 0.64, "highest_NQR_line_MHz": 0.189}, "Mg6": {"Vzz_1e21_V_per_m2": 0.173, "asymmetry": 0.65, "isotope": "25Mg", "quadrupole_coupling_size_MHz": 0.834, "highest_NQR_line_MHz": 0.234}, "Mg7": {"Vzz_1e21_V_per_m2": 0.078, "asymmetry": 0.08, "isotope": "25Mg", "quadrupole_coupling_size_MHz": 0.376, "highest_NQR_line_MHz": 0.113}, "Mg8": {"Vzz_1e21_V_per_m2": 0.099, "asymmetry": 0.57, "isotope": "25Mg", "quadrupole_coupling_size_MHz": 0.474, "highest_NQR_line_MHz": 0.135}, "Zn": {"Vzz_1e21_V_per_m2": 0.185, "asymmetry": 0.4, "Vzz_axis": "along c (towards a neighbouring O)", "isotope": "67Zn", "quadrupole_coupling_size_MHz": 0.546, "highest_NQR_line_MHz": 0.159}, "Fe": {"Vzz_1e21_V_per_m2": 19.8, "asymmetry": 0.08}, "O1": {"Vzz_1e21_V_per_m2": 1.75, "asymmetry": 0.0, "isotope": "17O", "quadrupole_coupling_size_MHz": 1.08, "highest_NQR_line_MHz": 0.324}, "O2": {"Vzz_1e21_V_per_m2": 0.99, "asymmetry": 0.95, "isotope": "17O", "quadrupole_coupling_size_MHz": 0.611, "highest_NQR_line_MHz": 0.163}, "O3": {"Vzz_1e21_V_per_m2": 0.065, "asymmetry": 0.53, "isotope": "17O", "quadrupole_coupling_size_MHz": 0.04, "highest_NQR_line_MHz": 0.012}, "O4": {"Vzz_1e21_V_per_m2": -0.089, "asymmetry": 0.04, "isotope": "17O", "quadrupole_coupling_size_MHz": 0.055, "highest_NQR_line_MHz": 0.016}, "O5": {"Vzz_1e21_V_per_m2": 1.78, "asymmetry": 0.05, "isotope": "17O", "quadrupole_coupling_size_MHz": 1.1, "highest_NQR_line_MHz": 0.331}, "O6": {"Vzz_1e21_V_per_m2": 0.154, "asymmetry": 0.76, "isotope": "17O", "quadrupole_coupling_size_MHz": 0.096, "highest_NQR_line_MHz": 0.026}, "O7": {"Vzz_1e21_V_per_m2": 1.16, "asymmetry": 0.33, "isotope": "17O", "quadrupole_coupling_size_MHz": 0.719, "highest_NQR_line_MHz": 0.211}, "O8": {"Vzz_1e21_V_per_m2": -0.101, "asymmetry": 0.8, "isotope": "17O", "quadrupole_coupling_size_MHz": 0.062, "highest_NQR_line_MHz": 0.017}}}, "ground_state": {"method": "r²SCAN+U", "program": "dft", "energy_above_hull_meV_per_atom": 5, "magnetic_order": "ferromagnetic", "kind_of_order_is_decided_in_this_method": false}, "notes_on_the_results": {"notes": ["The gradients are those of the magnetic state, whose order, uneven filling of the orbitals or slight distortion can give a site a gradient or an asymmetry that the structure's symmetry forbids. Where it makes a site's atoms differ, the largest is given. Vzz runs from +0.09 to +0.13 at Mg5, from +0.13 to +0.17 at Mg6 and from −0.10 to +0.07 at O8. An NQR line leaves out the hyperfine field of that order, which would split it.", "Where the asymmetry is near 1, Vzz's sign and axis say little.", "The remaining notes are on the crystal's structure and ground state.", "The lowest calculated mixture of competing phases rests on the fitted energy of Fe, with which that metal's compounds are usually off by 0.1 eV for each of its atoms, and seldom by over 0.3. Alloys and other metal-rich compounds of Fe are left out in r²SCAN+U, and one of them might lower the mixture.", "The magnetic order is undecided, since the lowest states are too close to rank with confidence. The spins lie 8.4 Å or more apart and hardly couple, so they would be paramagnetic at all but the lowest temperatures.", "The electrons with a U may settle in several states, and this is the lowest that a search found in this cell."]}, "run_times": {"this_property": ["r²SCAN+U single point with electric field gradients (64 atoms, 96 k-points, spin-polarised): 73 s on 16 vCPUs (AMD EPYC)."]}}